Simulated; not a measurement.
{"step": "OSiO* → SiO* + O*", "face": "tetragonal MoSi₂(112)", "about": "Part of a survey of atoms and small clusters of C, B, Si and P, some with N or O, which a precursor or co-reactant might leave in the thermal atomic layer deposition of MoSi2 on itself. The slab was cut from the crystal at rev-vdW-DF2's lattice (a = 3.215, c = 7.867 Å), and is 8.3 Å thick, with its lowest 57% of atoms held and Si outermost. In rev-vdW-DF2 it had the lowest surface energy of 19 endings of 9 low-index faces that aren't polar, each in its smallest cell, at chemical potentials midway between those of the film's equilibria with its two neighbouring solids. In rev-vdW-DF2's tests of this slab with Cl, CO and an adatom, a finer k-mesh than the energies' moved an energy of adsorption by up to 0.02 eV (1.8%), a wider cell (where the site was the same) by 0.03 eV (2.3%), and more held layers by 0.09 eV (7.4%), where the percentages are of those energies' mean size. Its outer atoms shift off their symmetric places, in patterns that lie within 0.02 eV a cell of one another. The film is taken to be this form of the crystal, though it may grow in another, or be amorphous.", "method": "Plane-wave PAW DFT in our DFT code. rev-vdW-DF2 made the structures and vibrations, from starts that learned potentials proposed, and r²SCAN+rVV10, optB88-vdW and RPBE are single points on those structures. optB88-vdW is close kin to rev-vdW-DF2, so their agreement shows little, and RPBE has no dispersion, so it binds large fragments too weakly. A star marks what is adsorbed. Each fragment is alone in its cell on a clean face, where a film that grows is crowded and rough. Energies are electronic, with no zero-point energy unless they say so. The slab is Mo24Si60, with its lowest 48 atoms held, in a cell of 1.24 nm² by 22.5 Å, with a dipole correction. Its k-mesh is 2×2 shifted for structures and 3×3 for energies, which are extrapolated from a Gaussian smearing of 0.2 eV. Each energy had a search for lower electronic states. rev-vdW-DF2's also tested for a magnet, and the other methods have spin only where it found one. Wavenumbers are with the slab held still, so by the reduced mass the stretch of a bond to one of its atoms is too low, by up to about half where that atom is much the lighter. Reactants and products are each at their lowest found, and apart, from runs that aren't among those timed here. Atoms count as bonded within 1.22 times the sum of their covalent radii plus 0.1 Å, and hollows of different stacking aren't told apart.", "search": "The learned potential PET-MAD began 18 scans and 40 guesses with the bonds half made, and refined the lowest, which it also tried at 24 other places. Another learned potential climbed from 32 copies of the lowest tops. DFT tried 3 of the lowest paths, and a lower one may exist. Moves between sites and conformers are taken to be faster than the step. One calculator jumped between all these structures, which is the likely cause of any warning on its trajectory's energy.", "known_errors": ["Against 15 barriers of small molecules on Ru, Rh, Ir and NiAl, derived from measurements (three are those of functionals that match molecular beams, one of them RPBE), the mean absolute error was 0.41 eV (46% of the mean size) in rev-vdW-DF2, 0.50 (55%) in r²SCAN+rVV10, 0.35 (39%) in optB88-vdW and 0.16 (18%) in RPBE. On average rev-vdW-DF2 put the 7 from the gas 0.56 eV (77%) too low, the 5 splittings on the surface 0.29 eV (31%) too low and the 3 recombinations 0.28 eV (22%) too high. In rev-vdW-DF2, 29 differences between them of over 0.2 eV (0.87 on average) were 58% off, and 86% had the right sign. So rev-vdW-DF2 missed our pass mark (0.2 eV and 25%, with differences under 50% off and 85% right in sign). RPBE met it. Trends between faces are barely tested. No measured case had a halogen, a precursor or a large ligand, or was on Mo or a silicide.", "No measured case had B, Si, P, a bare cluster or a C–C scission, and the error in an energy of formation grows with each atom.", "A random 162 steps were searched again on PET-MAD alone, about three times as hard and from another seed. In rev-vdW-DF2 its top was over 0.1 eV lower (about 14% of a typical barrier) in 24, and that much higher in 11. Only 10 of the lower ones were converged saddles that lead to the products, and those were at most 0.5 eV lower.", "As a test of the program alone, VASP made r²SCAN+rVV10 single points on the same structures for 1099 steps of smaller fragments without spin. Its barriers differed from our DFT code's by a mean 0.004 eV (0.6% of their mean size), and by at most 0.03."], "outcome": "The top is a saddle that was converged on DFT's forces, with a negative curvature along its mode. DFT relaxations from its two sides gave the structures before and after it. Those could stop at 0.05 eV/Å, so either may be a shelf and no true minimum.", "top_above_the_reactants_eV": {"rev-vdW-DF2": 1.1, "r²SCAN+rVV10": 1.3, "optB88-vdW": 1.02, "RPBE": 1.3, "range": "0.28 eV, 24% of their mean size (0.28 eV without RPBE)"}, "reaction_energy_eV": {"rev-vdW-DF2": 0.64, "r²SCAN+rVV10": 0.82, "optB88-vdW": 0.64, "RPBE": 0.8, "range": "0.18 eV, 25% of their mean size (0.18 eV without RPBE)", "signs": "agree"}, "rates": {"about": "By transition-state theory, at kT/h over the highest in free energy of the top and the two sides, with no tunnelling, diffusion or count of equivalent paths. Where two fragments meet, a constant is per site, and is to be multiplied by both coverages. The adsorbate's atoms vibrate harmonically on a rigid slab, with imaginary modes and those under 50 cm⁻¹ raised to that, which understates the entropy of what is loosely bound.", "°C": [200, 300, 400], "forward": {"rev-vdW-DF2_zero_point_change_to_the_top_eV": -0.05, "rev-vdW-DF2_prefactor_over_the_top_at_300_°C_per_s": "8.0e+12", "log10_rate_constant_per_s": {"rev-vdW-DF2": [1.6, 3.7, 5.1], "r²SCAN+rVV10": [-0.5, 1.9, 3.5], "optB88-vdW": [2.5, 4.4, 5.7], "RPBE": [-0.5, 1.9, 3.6], "range": [3.0, 2.5, 2.2], "range_without_RPBE": [3.0, 2.5, 2.2]}}, "backward": {"rev-vdW-DF2_zero_point_change_to_the_top_eV": -0.01, "rev-vdW-DF2_prefactor_over_the_top_at_300_°C_per_s": "5.1e+12", "log10_rate_constant_per_s": {"rev-vdW-DF2": [7.9, 8.8, 9.4], "r²SCAN+rVV10": [7.6, 8.5, 9.2], "optB88-vdW": [8.8, 9.5, 10.0], "RPBE": [7.5, 8.5, 9.1], "range": [1.3, 1.0, 0.9], "range_without_RPBE": [1.2, 1.0, 0.8]}}}, "in_rev-vdW-DF2": {"apart": {"OSiO*": "O to 1 Si (×2); Si to 1 Mo and 3 Si", "O*": "O to 1 Mo and 2 Si", "SiO*": "O to 1 Si; Si to 1 Mo and 4 Si"}, "along_the_path": {"before": {"eV_against_the_top_on_the_structures_mesh": -0.59, "parting_O1–Si2_Å": 1.68, "bonded": "O to 1 Si (×2)"}, "top": {"eV_against_the_top_on_the_structures_mesh": 0.0, "parting_O1–Si2_Å": 2.25, "bonded": "O to 2 Si; Si to 2 Si; O to 1 Si"}, "after": {"eV_against_the_top_on_the_structures_mesh": -0.09, "parting_O1–Si2_Å": 2.9, "bonded": "O to 2 Si; Si to 1 Mo and 2 Si; O to 1 Si"}}, "at_the_top": {"bonds_to_the_slab_Å": {"O1–Si(s)": [1.76, 1.79], "Si2–Si(s)": [2.64, 2.76], "O3–Si(s)": [1.69]}, "own_bonds_Å": {"O1–Si2": 2.25, "Si2–O3": 1.67}, "bader_charge_e": -2.05, "bader_charges_e": {"O1": -1.61, "Si2": 1.2, "O3": -1.63}, "work_function_eV": {"clean": 4.58, "with_it": 4.57}, "largest_move_of_a_slab_atom_Å": 0.32, "wavenumbers_cm-1": "75i 140 181 200 247 357 500 566 762", "structure_Å": "O1 0.00 0.00 0.81; Si2 0.43 -1.96 1.82; O3 2.08 -1.77 1.73; Si(s) -0.51 -1.08 -0.48; Si(s) -0.84 1.39 0.07; Si(s) 2.60 -1.91 0.12"}}, "doubts": ["Some of these results are doubtful; see the notes after them."], "notes_on_the_results": {"doubts": ["OSiO* moves distant atoms of the slab by up to 0.5 Å, so its energy may include a change of the face itself.", "SiO* moves distant atoms of the slab by up to 0.43 Å, so its energy may include a change of the face itself."]}, "run_times": ["a search for a fragment's poses with the learned potential PET-MAD (87 atoms): 480 s on 16 vCPUs (AMD EPYC).", "a search for a step's saddles with the learned potential PET-MAD (87 atoms): 1,353 s on 16 vCPUs (AMD EPYC).", "rev-vdW-DF2 search for a saddle and its ends in our DFT code, with the learned potential PET-MAD choosing the steps (87 atoms): 996 s on 16 vCPUs (Intel Xeon).", "rev-vdW-DF2 relaxation of a slab in our DFT code (84 atoms): 23 s on 16 vCPUs (AMD EPYC).", "rev-vdW-DF2 single point on a slab in our DFT code, with a search for lower electronic states, 3 runs (84 to 87 atoms): 14 to 163 s each on 16 vCPUs (AMD EPYC).", "r²SCAN+rVV10 single point on a slab in our DFT code, with a search for lower electronic states, 2 runs (84 to 87 atoms): 67 to 88 s each on 16 vCPUs (AMD EPYC).", "optB88-vdW single point on a slab in our DFT code, with a search for lower electronic states, 2 runs (84 to 87 atoms): 36 to 50 s each on 16 vCPUs (AMD EPYC, Intel Xeon).", "RPBE single point on a slab in our DFT code, with a search for lower electronic states, 2 runs (84 to 87 atoms): 15 to 30 s each on 16 vCPUs (AMD EPYC).", "searches for saddles and their ends with a learned potential, and not DFT (87 atoms): 27 s on one shared H100.", "rev-vdW-DF2 force constants of an adsorbate by finite differences in our DFT code (87 atoms): 157 s on 16 vCPUs (AMD EPYC)."]}